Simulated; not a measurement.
{"property": "migration barrier, by several methods", "host": "ZnO", "host_structure": "wurtzite", "defect": "interstitial Br", "charge": -1, "unpaired_electrons": 0, "definition": "The highest point of the lowest path that was found on which the guest can travel without end in at least one direction, counted from the defect's lowest form (a form is a relaxed local minimum), at a fixed charge and spin. As for diffusion in equilibrium, the path needn't pass through that form, though a guest that starts there has to get out of it first. The guest may take a host atom's site while that atom stays beside it (within 3.3 Å for the lowest form, unless the path has a lower one, and about 4.7 Å on the way, or 0.3 Å more in the larger cell). It leaves out the energy to form the defect, and any trapping at others. That path is r²SCAN's, for travel in all three dimensions. A rough first look in r²SCAN tried the charges +1 and −1. This one was taken as the lowest of those over part of the gap. It needn't be the stable one at a given Fermi level.", "in_every_method": "The structures are r²SCAN's, in fixed supercells on the host's r²SCAN lattice, and the other methods' values are at those. A method shares the doubts of those that it builds on. There is no zero-point, thermal or spin–orbit term, and the two functionals have no added dispersion term. The values are for supercells with no spin polarisation, and a state with opposite moments on two parts of the defect can be lower. A charged cell has a uniform background, and no correction, which would nearly cancel in a barrier.", "check_against_measurements": "The only measured barriers of interstitials in oxides were of H, Li and He in TiO₂, SnO₂ and In₂O₃. The methods agreed far better with each other than with those. The search can miss a lower form or path, which no later method would mend, and a measured barrier can include trapping or be along a harder direction.", "methods": [{"method": "r²SCAN", "program": "dft", "how": "Plane-wave PAW DFT, on the host's r²SCAN lattice, with the supercell fixed and all atoms free. Forms were relaxed from many starts and joined by climbing-image elastic bands, in r²SCAN at 420 eV, in 96 sites with one mean-value k-point. The search then went on from its low forms and hops in 300 sites with one mean-value k-point. In all it took 150 relaxations and 117 bands in r²SCAN. r²SCAN's barrier is from single points on the deciding structures, at 520 eV with 2×2×2 k-points. Those runs were made earlier, and aren't among the times below.", "known_error": "It missed 5 measured barriers in oxides by 0.42 eV on average (at worst 1.16 too low).", "barrier_eV": 0.95}, {"method": "HSE06", "program": "dft", "how": "r²SCAN's value, plus the change from r²SCAN to HSE06 in self-consistent single points, in 96 sites at 520 eV with one mean-value k-point.", "known_error": "It missed 5 measured barriers in oxides by 0.44 eV on average (at worst 1.17 too low).", "barrier_eV": 0.93}, {"method": "RPA+ on r²SCAN's orbitals", "program": "dft", "how": "r²SCAN's value, plus the change from r²SCAN to exact exchange with random-phase correlation and a local short-range correction, evaluated once on r²SCAN's orbitals. That is for the whole cell of 96 sites at 500 eV, without the cores' correlation, at the one k-point (½, ½, 0).", "known_error": "It missed 5 measured barriers in oxides by 0.47 eV on average (at worst 1.16 too low). Another k-point moved its change by up to 0.24 eV in a test with a small gap, and by 0.03 or less in four others.", "barrier_eV": 0.85, "each_run_with_its_scf": ["30.9 minutes on 32 vCPUs, with 29 GiB", "32.2 minutes on 32 vCPUs, with 29 GiB"]}, {"method": "RPA+ on HSE06's orbitals", "program": "dft", "how": "HSE06's value, plus the change from HSE06 to exact exchange with random-phase correlation and a local short-range correction, evaluated once on HSE06's orbitals. That is for the whole cell of 96 sites at 500 eV, without the cores' correlation, at the one k-point (½, ½, 0).", "known_error": "It missed 5 measured barriers in oxides by 0.47 eV on average (at worst 1.16 too low). Other k-points moved its change by up to 0.05 eV in five hops in Si and Ge.", "barrier_eV": 0.86, "each_run_with_its_scf": ["38.0 minutes on 32 vCPUs, with 38 GiB", "37.9 minutes on 32 vCPUs, with 38 GiB"]}, {"method": "CCSD(T) embedded in RPA+", "program": "dft", "how": "The value in RPA+ on HSE06's orbitals, plus the change when coupled cluster with singles, doubles and perturbative triples replaces it for a region around the defect, in the same cell and at the same k-point. It keeps about 8 to 11 virtual natural orbitals for each occupied one, with an MP2 correction for more. The rest of the crystal stays in RPA+.", "known_error": "It missed 5 measured barriers in oxides by 0.46 eV on average (at worst 1.13 too low). A larger region or more virtual orbitals moved it by up to 0.03 eV in five simple closed-shell hops.", "why_null": "It wasn't run, since a region of whole shells, with all the nearest neighbours of the atoms that change, would have over about 48 occupied orbitals, the limit that was set for these machines' memory.", "barrier_eV": null}], "structures": {"about": "r²SCAN's places in the smaller cell, in Å, of the atoms near the change, at the minimum and then at the saddle, where like atoms are paired by nearness. The saddle needn't lie beside the minimum, so the arrows needn't show a single hop, and an atom's periodic image may be nearer to the guest than the place that is shown.", "unit_cell_ang": [[3.235, 0.0, 0.0], [-1.618, 2.802, 0.0], [0.0, 0.0, 5.211]], "supercell_ang": [[0.0, 0.0, 10.422], [0.0, 11.207, 0.0], [-9.705, -5.603, 0.0]], "atoms": ["Br 0.00 0.00 0.00 → -0.51 -0.33 0.14", "O 0.35 3.48 -0.91 → 1.08 3.50 -0.16", "O 1.88 2.73 1.01 → 1.71 1.04 -0.32", "Zn 1.50 4.61 0.62 → 1.53 5.01 0.80", "Zn 3.41 1.69 0.84 → 3.26 1.63 0.63", "Zn 1.56 2.80 -2.18 → 1.63 2.69 -1.81", "Zn 0.00 2.35 0.74 → 0.22 2.04 0.67", "Zn 1.73 2.77 3.05 → 1.64 2.78 3.23", "Zn -1.41 2.80 -1.82 → -1.56 2.74 -1.86", "Zn 2.00 -1.16 0.88 → 1.94 -0.82 0.64", "Zn 0.08 5.37 -1.82 → 0.07 5.51 -1.83", "Zn -2.02 -1.14 0.88 → -2.41 -1.40 1.04", "Zn 3.23 -0.05 -1.93 → 3.23 0.00 -1.79", "O 3.36 -0.09 0.05 → 3.74 -0.28 0.11", "Zn 0.01 -0.07 -2.51 → 0.05 -0.03 -2.24", "O -0.06 5.76 0.18 → -0.09 5.88 0.09", "O -1.86 2.79 0.20 → -1.64 2.71 0.11", "O 3.45 1.69 2.85 → 3.24 1.82 2.61", "O 1.72 4.73 -2.80 → 1.64 4.64 -2.62", "O -0.03 1.76 -2.90 → -0.01 1.84 -2.67", "O 1.60 4.77 2.72 → 1.62 4.69 2.73", "O -0.08 1.83 2.75 → 0.03 1.82 2.64", "Zn -1.60 4.68 0.66 → -1.43 4.58 0.65", "O -1.64 4.65 -2.58 → -1.57 4.61 -2.51", "O 3.19 1.83 -2.55 → 3.26 1.83 -2.59", "O -1.68 -2.83 0.07 → -1.85 -2.97 0.09", "O -3.39 -0.09 0.07 → -3.51 -0.14 0.08", "O 3.16 5.51 0.01 → 3.17 5.70 0.04", "O -1.66 -1.06 -2.61 → -1.64 -1.01 -2.62", "O 1.67 -1.05 -2.60 → 1.67 -0.99 -2.62", "O -1.67 -1.00 2.77 → -1.76 -1.06 2.86", "Zn 0.01 -0.04 3.24 → -0.04 -0.08 3.21", "O 4.88 2.71 0.06 → 4.79 2.72 0.09", "O 1.66 -2.86 0.07 → 1.64 -2.72 0.09", "Zn -0.02 -3.64 0.74 → -0.06 -3.51 0.71"]}, "run_times": ["r²SCAN single point, in the DFT code, 2 runs (97 atoms): 9 to 10 s each on 16 vCPUs (AMD EPYC).", "HSE06 single point, in the DFT code, 2 runs (97 atoms): 40 to 59 s each on 16 vCPUs (AMD EPYC).", "RPA+ single point on r²SCAN's orbitals, in the DFT code, 2 runs (97 atoms): 1,856 to 1,937 s each on 32 vCPUs (AMD EPYC).", "RPA+ single point on HSE06's orbitals, in the DFT code, 2 runs (97 atoms): 2,276 to 2,279 s each on 32 vCPUs (AMD EPYC)."]}